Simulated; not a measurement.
{"material": "amorphous Sb₂₇In₉Se₅₄S₁₀", "family": "infrared chalcogenide glasses", "design": {"base": "Se", "second": "S", "second_percent": 10, "third": "Sb", "third_percent": 27, "fourth": "In", "fourth_percent": 9}, "nominal_atomic_percent": {"In": 9.0, "S": 10.0, "Sb": 27.0, "Se": 54.0}, "method": "One cell of this glass. A learned potential (a NEP) made a melt of about 100 atoms at 1400 K. The DFT code then cooled it on r²SCAN+rVV10's own forces, from 1200 to 300 K at 14 K/ps under 0.3 GPa, at Γ, with large-core PAW datasets, a cutoff of 300 eV, a smearing of 0.15 eV, steps of 7 fs and a loose convergence of the electrons. It then relaxed the atoms and the volume at 0 K, with its usual datasets. One cell's values scatter about the glass's. The load was chosen to bring six trial glasses near their measured densities when a learned potential cooled them. So fast a quench leaves more disorder than a real glass has, and the composition may really crystallise or unmix. The DFT code calculated the cells in r²SCAN+rVV10 at Γ, without spin. A cell counts as relaxed if no force is over 0.15 eV/Å. A learned potential proposes how the ions follow a strain or a field, and directions in which it slides are pinned. That can leave one cell's modulus a fifth too high. The moduli are Voigt's averages, an upper bound. Neighbours are counted within 0.4 Å of the sum of their covalent radii but not across four-membered rings, and their means are over the atoms. The mean bond length averages each kind of bond's median. The formation energy is from the elements' crystals, in the same build and at the same cutoff but on their own k-meshes, with no correction. The electrons' responses are plain r²SCAN's. ε∞ and the Born charges are by perturbation theory, on a shifted 2×2×2 mesh. The spectrum is the DFT code's, of independent electrons on a 2×2×2 mesh, with the empty bands raised by HSE06's shift. Tauc's line is fitted where α is 100,000 to 400,000 per cm. The index is at 1550 nm, from that spectrum alone. The index leaves out the defects' absorption, below the Tauc gap or under 0.25 eV in r²SCAN. From that cut up to the foot of the range of Tauc's fit, or to 0.2 eV above the cut if that is higher, ε₂ is capped by a curve of Tauc's form, (1 − cut/E)², which is scaled to meet the spectrum there, so that ε₂ falls to zero with no step. That shape is a choice. The cut, and the share of ε₂ that the cap keeps, are the whole glass's. A nearly gapless cell's index can be a fifth from the others'.", "check_against_measurements": "None of these values has been checked against measurements.", "atoms_in_the_cell": {"In": 9, "S": 10, "Sb": 27, "Se": 54}, "density_g_per_cm3": 4.924, "youngs_modulus_gpa": null, "mean_coordination": 2.76, "mean_bond_length_angstrom": 2.595, "formation_energy_ev_per_atom": -0.253, "static_dielectric_constant": 25.599, "refractive_index": 2.963, "tauc_gap_ev": 1.574, "bulk_modulus_gpa": null, "shear_modulus_gpa": null, "electronic_dielectric_constant": 9.022, "hse06_gap_between_levels_at_gamma_ev": 1.721, "failures": [], "structure_relaxed_by_dft": {"cubic_cell_side_angstrom": 14.428, "positions_angstrom": {"In": [[3.721, 2.314, 1.804], [3.528, 9.167, 2.302], [14.375, 3.757, 1.586], [3.465, 10.244, 6.042], [1.947, 12.179, 0.313], [7.495, 1.663, 0.749], [4.143, 4.817, 8.644], [8.765, 10.646, 11.325], [5.522, 12.27, 8.729]], "S": [[3.971, 7.153, 12.176], [13.411, 7.536, 13.237], [11.921, 2.184, 12.109], [5.422, 9.943, 7.518], [13.24, 8.604, 9.964], [5.752, 9.769, 10.818], [9.457, 3.929, 5.545], [9.957, 0.715, 3.405], [13.766, 5.062, 10.463], [6.935, 2.687, 12.627]], "Sb": [[11.27, 0.147, 1.41], [3.46, 1.217, 8.473], [8.742, 10.11, 7.513], [4.365, 8.429, 9.287], [12.326, 2.034, 6.796], [11.479, 8.244, 11.822], [12.97, 10.497, 1.529], [10.529, 13.022, 4.638], [4.732, 1.661, 12.081], [10.744, 5.162, 2.445], [9.027, 4.893, 7.779], [10.852, 13.977, 9.371], [0.899, 5.236, 6.398], [0.713, 11.131, 4.61], [8.803, 2.575, 10.853], [0.435, 11.882, 10.946], [5.332, 8.838, 13.398], [2.991, 6.1, 14.252], [12.487, 4.493, 12.909], [11.999, 6.128, 9.078], [7.31, 3.276, 4.568], [8.02, 5.665, 13.731], [0.339, 7.434, 3.649], [1.162, 1.81, 4.669], [0.424, 7.241, 11.264], [14.052, 1.303, 11.404], [7.079, 10.096, 3.707]], "Se": [[13.068, 6.437, 1.916], [4.303, 3.832, 14.205], [7.999, 12.265, 4.821], [13.0, 13.417, 12.004], [12.96, 9.675, 4.073], [13.759, 3.553, 4.173], [5.018, 7.225, 1.167], [11.005, 10.536, 12.778], [7.034, 11.965, 12.812], [8.761, 8.161, 4.276], [2.276, 13.742, 11.22], [12.933, 6.251, 6.691], [5.679, 0.589, 9.771], [9.408, 0.355, 14.047], [9.202, 8.659, 9.603], [5.479, 0.457, 1.724], [10.765, 11.966, 2.06], [10.092, 0.349, 7.014], [1.036, 10.477, 12.976], [9.47, 4.984, 11.614], [4.436, 2.96, 6.851], [3.987, 12.534, 4.851], [4.245, 11.491, 10.86], [13.389, 0.205, 4.895], [11.227, 10.774, 7.064], [14.274, 12.862, 6.267], [3.203, 3.191, 10.578], [7.613, 7.91, 12.548], [3.272, 3.916, 3.963], [0.639, 2.876, 7.422], [14.347, 12.611, 1.945], [7.417, 7.096, 5.932], [13.245, 0.53, 8.809], [1.279, 1.349, 1.885], [6.034, 6.493, 9.059], [7.946, 3.876, 2.082], [8.175, 12.203, 9.026], [7.91, 9.773, 1.273], [1.095, 8.639, 1.47], [1.945, 0.081, 13.467], [2.062, 5.347, 2.507], [11.694, 3.23, 0.969], [10.048, 6.75, 0.505], [1.072, 10.133, 7.042], [11.033, 3.555, 8.911], [6.005, 5.581, 4.856], [3.523, 8.111, 4.623], [8.237, 11.997, 0.378], [4.911, 13.784, 6.671], [7.334, 3.151, 8.74], [4.107, 11.548, 1.578], [0.552, 3.918, 13.433], [11.777, 11.549, 9.188], [2.04, 6.384, 8.434]]}}, "notes_on_the_results": {"why_null": "Values of youngs_modulus_gpa, bulk_modulus_gpa and shear_modulus_gpa that aren't known to be sound are left out."}, "run_times": ["melt and quench on a learned NEP in LAMMPS, and an anneal on PET-MAD-S 1.6, of which only 4 hot melts are used here, 6 runs (100 atoms): 934 to 1,759 s each on 4 vCPUs (AMD EPYC).", "r²SCAN+rVV10 dynamics in the DFT code, for one of a quench's four stages, 16 runs (100 atoms): 276 to 426 s each on one H100.", "r²SCAN+rVV10 relaxation, 4 runs (100 atoms): 87 to 178 s each on 8 vCPUs (Intel Xeon).", "r²SCAN optical spectrum and HSE06 levels in the DFT code, 4 runs (100 atoms): 294 to 357 s each on 16 vCPUs (Intel Xeon).", "r²SCAN+rVV10 elastic constants in the DFT code, with the ions' moves proposed by the learned potential PET-MAD-S 1.6, 4 runs (100 atoms): 165 to 339 s each on 16 vCPUs (AMD EPYC).", "r²SCAN response to a field in the DFT code, 4 runs (100 atoms): 21 to 35 s each on one H100.", "r²SCAN+rVV10 force constants in the DFT code, along moves proposed by the learned potential PET-MAD-S 1.6, 4 runs (100 atoms): 97 to 196 s each on 16 vCPUs (AMD EPYC)."]}